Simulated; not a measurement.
{"formula": "V3Sb", "space_group": "Pm-3n", "property": "electron–phonon coupling and superconductivity", "method": {"name": "Harmonic phonons and their coupling to the electrons by linear response in PBEsol, with spin–orbit coupling, and then the isotropic Eliashberg equations, with an assumed μ* of 0.13, the conventional value (arXiv:cond-mat/9604124), which we take at the phonons' root mean square energy", "program": "dft", "known_error": "In our tests on 11 heavy superconductors it gave 0.4 to 3.4 times the measured transition temperatures, and typically 0.8 times."}, "notes": ["The mesh of phonons stands for a supercell 15 Å wide. The electrons' smearing of 0.4 eV, with which the phonons were calculated, can hide a weak charge-density wave. For the sums over the Fermi surface, the phonons and their coupling were interpolated onto a much denser mesh.", "In our test, V and two compounds of Ni got three to five times their measured transitions, and other crystals that are rich in V, Cr or Ni may too.", "A transition temperature of zero means that none was found down to 0.1 K.", "Our own script gets the gap at 0 K, which is Δ and not 2Δ, from the isotropic transition by Mitrović's fit, the coherence length from that gap, and the penetration depth from λ and the plasma energy, as means over directions for a crystal without defects.", "It's in PBEsol since the DFT code's linear response in r²SCAN doesn't take spin–orbit coupling."], "caution": "Some of these results are doubtful; see the notes after them.", "values": {"electron_phonon_coupling_lambda": 0.37, "lambda_by_the_element_that_moves": {"V": 0.3, "Sb": 0.07}, "three_lowest_branches_share_of_lambda_percent": 18, "most_strongly_coupled_share_of_the_zone_that_gives_half_of_lambda_percent": 19, "superconducting_temperature_K": 0.2, "superconducting_temperature_at_other_mu_star_K": {"0.10": 0.6, "0.16": 0}, "superconducting_temperature_anisotropic_K": 0.28, "superconducting_temperature_by_mcmillans_formula_K": 0.25, "superconducting_temperature_by_allen_and_dynes_formula_K": 0.25, "superconducting_gap_meV": 0.031, "london_penetration_depth_nm": 110, "coherence_length_nm": 1100, "sommerfeld_coefficient_with_phonon_enhancement_mJ_per_K2_per_mol_of_formula_units": 5.8, "states_of_both_spins_at_fermi_level_per_eV_per_atom": 0.45, "plasma_energy_eV": 2.0, "root_mean_square_fermi_speed_1e6_m_per_s": 0.22, "coupling_weighted_logarithmic_mean_phonon_energy_meV": 23, "coupling_weighted_root_mean_square_phonon_energy_meV": 27, "lambda_times_mean_square_phonon_energy_meV2": 260, "phonon_energy_below_which_half_of_lambda_lies_meV": 29, "highest_phonon_energy_meV": 35}, "measured": ["The measured superconducting critical temperature is 0.8 K (quoted by Alekseevskii, Soviet Physics Uspekhi, 1968).", "Measured: superconducting temperature 0.8 K (A15)."], "structure": {"cell": {"a": 4.905}, "sites": [["V", "6c", 0.25, 0, 0.5], ["Sb", "2a", 0, 0, 0]], "relaxed_in": "r²SCAN", "starting_structure": "a measured one from the Crystallography Open Database"}, "ground_state": {"method": "r²SCAN", "program": "dft", "energy_above_hull_meV_per_atom": 0, "magnetic_order": "none"}, "notes_on_the_results": {"notes": ["The values aren't for the structure given, but for the one to which it relaxes again in PBEsol without spin–orbit coupling, where its volume is 2.1% smaller.", "The anisotropic transition temperature is from equations that let the gap vary over the Fermi surface, and follow the density of states away from the Fermi level. At a quarter of that temperature, the middle 90% of the states at the Fermi level have gaps of 0.029 to 0.054 meV, a spread of 61% of their mean. With a transition under 1 K, that spread is unsure, and isn't among the values.", "With an eighth of the points on the mesh for the Fermi surface, λ comes out within 1%, and the transition within 0.1 K. The full mesh's density of states is within 3% of the converged one. The phonons' own mesh wasn't refined. The phonons were calculated directly at none of the wavevectors that would double the primitive cell, so an instability there could be missed."]}, "run_times": {"this_property": ["PBEsol single point, 2 runs (8 atoms): 4 s (5×5×5 k-mesh) and 5 s (686 k-points) on 4 vCPUs (Intel Xeon 6975P-C).", "PBEsol relaxation (8 atoms, 500 k-points, 5 steps): 6 s on 4 vCPUs (Intel Xeon 6975P-C).", "PBEsol+SOC DFPT electron–phonon coupling with its ground state, Boltzmann resistivity and Eliashberg equations (8 atoms, 6×6×6 k-mesh, 3×3×3 q-mesh, 18×18×18 fine k- and q-mesh): 7.1 h on 60 vCPUs (Intel Xeon).", "Together these used 425 vCPU-hours."]}}